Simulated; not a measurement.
{"formula": "BaAg3F12", "space_group": "R-3c", "property": "relaxed structure and formation energy", "method": {"name": "r²SCAN", "program": "dft", "known_error": "On oxides and halides in our tests, it missed measured formation enthalpies by 0.07 eV per atom and volumes by 1% on average. Its competing phases and elements may have used any of our builds. Put on one zero, their energies agreed within 0.13 meV per atom in nine of ten, but about one magnetic run in fifty ended in another state."}, "notes": ["The hull is built from a list of measured and predicted phases of these elements, in the same method. Most of those were relaxed by a learned potential and then loosely by DFT, which in a few left the potential's cell as it was.", "In our tests the cohesive energies of 22 transition metals missed by 0.4 eV per atom on average, and a compound carries its elements' errors in proportion.", "The states at the Fermi level are averaged over about 0.1 eV.", "A label such as F1 counts that element's sites, in the structure's order.", "The formation energy is relative to fcc Ag, bcc Ba and F₂ molecules.", "Our list of phases has no other structure of this formula, so none was compared.", "Without a U, r²SCAN can turn an insulating oxide or halide with moments into a metal.", "r²SCAN can give a metal moments that are too large, or that the real one lacks, and can choose the wrong order."], "caution": "Some of these results are doubtful; see the notes after them.", "structure": {"cell": {"a": 10.433, "c": 14.752}, "sites": [["Ag", "18e", 0.364, 0, 0.25], ["Ba", "6a", 0, 0, 0.25], ["F", "36f", 0.0284, 0.5097, 0.9167], ["F", "36f", 0.0836, 0.1834, 0.5892]], "relaxed_in": "r²SCAN", "before_relaxation": {"source": "a calculated one from the Alexandria database", "space_group": "R-3c", "cell": {"a": 10.776, "c": 15.51}, "sites": [["Ag", "18e", 0.3601, 0, 0.25], ["Ba", "6a", 0, 0, 0.25], ["F", "36f", 0.0332, 0.5111, 0.9197], ["F", "36f", 0.0795, 0.1857, 0.5939]]}}, "values": {"formation_energy_eV_per_atom": -1.66, "energy_above_hull_meV_per_atom": 54, "cohesive_energy_eV_per_atom": 2.98, "band_gap_eV": 0.0, "states_at_fermi_level_per_eV_per_atom": 0.6, "unenhanced_sommerfeld_coefficient_mJ_per_K2_per_mol_of_atoms": 1.41, "density_g_per_cm3": 4.94, "volume_Å3_per_atom": 14.48, "magnetic_order": "ferromagnetic", "kind_of_order_is_decided_in_this_method": false, "net_moment_μB_per_formula_unit": 1.0, "dimensions_of_bonding": 3, "is_polar": false, "nearest_neighbours_Å": {"Ag–F": 1.9, "Ba–F": 2.76}, "neighbours": {"Ag": "4 F (2 at 1.90 and 2 at 1.93 Å) [AgF₄ square]", "Ba": "12 F (6 at 2.76 and 6 at 2.90 Å)", "F1": "1 Ag at 1.93 Å and 1 Ba at 2.76 Å", "F2": "1 Ag at 1.90 Å and 1 Ba at 2.90 Å"}, "shortest_distances_of_other_pairs_Å": {"Ag–Ba": 3.8}, "lowest_mixture_of_other_formulas": [{"formula": "BaAg2F8", "space_group": "I-4", "share_of_atoms": 0.688, "formation_energy_eV_per_atom": -2.065, "structure_is_by_analogy": true}, {"formula": "AgF3", "space_group": "R-3c", "share_of_atoms": 0.25, "formation_energy_eV_per_atom": -1.162, "structure_is_from": "our own calculations"}, {"formula": "F2", "space_group": "C2/c", "share_of_atoms": 0.062, "formation_energy_eV_per_atom": -0.048, "structure_is_from": "the Materials Project"}], "energy_above_that_mixture_meV_per_atom": 54}, "notes_on_the_results": {"notes": ["DFT reaches this structure both by itself and after a learned potential has taken the relaxation's first steps. No distortion of lower symmetry was looked for, except any that an order of spins or orbitals brings, so the crystal may be unstable against one.", "A rougher run with slight opposed spins ended close enough in energy to parallel spins that those may not be the lowest, so the kind of order isn't decided.", "In a separate calculation of its elastic constants at 0 K, a strain lowered the structure's energy, so it came out mechanically unstable. These values are for it undistorted.", "Through its 4 F, Ag shares an edge with 1 Ba, and corners with 2 Ba. Through its 12 F, Ba shares edges with 3 Ag, and corners with 6 Ag.", "Any gap is under 0.05 eV. Its Fermi level lies less than 0.1 eV below a gap of about 2.0 eV, with 2 holes between them for every 32 atoms."]}, "run_times": {"relaxation_and_ground_state": ["The learned potential PET-MAD, first guess at the structure, which DFT may not use (32 atoms): 10 s on 4 vCPUs (Intel Xeon).", "r²SCAN single point, 3 runs (32 atoms): from 12 s (50 k-points, light settings) to 21 s (3×3×3 k-mesh, spin-polarised) on 4 vCPUs (AMD EPYC), summing to 53 s.", "r²SCAN single point, 9 runs: from 11 s to 34 s (both of those: 32 atoms, 50 k-points, spin-polarised, light settings) on 16 vCPUs (AMD EPYC), summing to 3.1 min.", "r²SCAN relaxation, 2 runs (32 atoms, spin-polarised, 6 steps): 22 s (32 k-points) and 32 s (108 k-points) on 16 vCPUs (AMD EPYC).", "r²SCAN single point with band energies, 2 runs (32 atoms, 200 k-points, spin-polarised): 51 s (bands at 54 k-points) and 68 s (bands at 72 k-points) on 16 vCPUs (AMD EPYC).", "Together these used 1.7 vCPU-hours."]}}